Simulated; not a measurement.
{"formula": "CaLu2O4", "space_group": "Pnma", "property": "electric field gradients and quadrupole couplings", "method": {"name": "r²SCAN", "program": "dft", "known_error": "In our tests on 74 crystals, 83 quadrupole couplings of various elements lay typically 10% from the measured ones, and within 25% four times in five, though small ones can be far off."}, "notes": ["The gradients are for atoms at rest. Vzz is the tensor's principal value of largest size. A coupling is the size of eQVzz/h, for the isotope's tabulated quadrupole moment Q (Stone, IAEA, INDC(NDS)-0833, 2021). A site's number counts its element's sites in the structure's order.", "Spin–orbit coupling is left out, which can move the gradients at and beside Lu. In our tests it moved some heavy elements' by next to nothing, and Bi's in Bi₂Se₃ by over half.", "The remaining notes are on the crystal's structure and ground state.", "The gap in r²SCAN is typically 20 to 30% too narrow, by our tests."], "caution": "Some of these results are doubtful; see the notes after them.", "values": {"sites": {"Ca": {"Vzz_1e21_V_per_m2": 1.09, "asymmetry": 0.47, "isotope": "43Ca", "quadrupole_coupling_size_MHz": 1.07, "highest_NQR_line_MHz": 0.225}, "Lu1": {"Vzz_1e21_V_per_m2": -8.99, "asymmetry": 0.77, "isotope": "175Lu", "quadrupole_coupling_size_MHz": 759, "highest_NQR_line_MHz": 152}, "Lu2": {"Vzz_1e21_V_per_m2": 16.6, "asymmetry": 0.98, "isotope": "175Lu", "quadrupole_coupling_size_MHz": 1404, "highest_NQR_line_MHz": 270}, "O1": {"Vzz_1e21_V_per_m2": -1.97, "asymmetry": 0.78, "Vzz_axis": "at 13° to its shortest bond (to Lu)", "isotope": "17O", "quadrupole_coupling_size_MHz": 1.22, "highest_NQR_line_MHz": 0.335}, "O2": {"Vzz_1e21_V_per_m2": -2.36, "asymmetry": 0.44, "Vzz_axis": "towards a neighbouring Lu", "isotope": "17O", "quadrupole_coupling_size_MHz": 1.46, "highest_NQR_line_MHz": 0.423}, "O3": {"Vzz_1e21_V_per_m2": 0.76, "asymmetry": 0.64, "Vzz_axis": "along b", "isotope": "17O", "quadrupole_coupling_size_MHz": 0.47, "highest_NQR_line_MHz": 0.132}, "O4": {"Vzz_1e21_V_per_m2": 2.41, "asymmetry": 0.73, "Vzz_axis": "at 90° to its shortest bond (to Lu)", "isotope": "17O", "quadrupole_coupling_size_MHz": 1.49, "highest_NQR_line_MHz": 0.413}}}, "structure": {"cell": {"a": 9.695, "b": 3.285, "c": 11.549}, "sites": [["Ca", "4c", 0.2454, 0.25, 0.1489], ["Lu", "4c", 0.0771, 0.25, 0.8895], ["Lu", "4c", 0.0783, 0.25, 0.3875], ["O", "4c", 0.0783, 0.25, 0.58], ["O", "4c", 0.2868, 0.25, 0.8186], ["O", "4c", 0.3686, 0.25, 0.5216], ["O", "4c", 0.4906, 0.25, 0.2857]], "relaxed_in": "r²SCAN", "starting_structure": "a measured one from the Crystallography Open Database"}, "ground_state": {"method": "r²SCAN", "program": "dft", "energy_above_hull_meV_per_atom": 32, "magnetic_order": "none"}, "notes_on_the_results": {"notes": ["By Löwdin's projections, O1's p orbital along the axis of Vzz holds 1.70 electrons, and the two across it 1.66 each on average; O2's p orbital along the axis of Vzz holds 1.69 electrons, and the two across it 1.66 each on average; O4's p orbital along the axis of Vzz holds 1.65 electrons, and the two across it 1.68 each on average. These counts move charge from anions to cations, so they compare only between sites with like neighbours, and to about 0.03 electron. So small an imbalance says little about the gradient.", "Where the asymmetry is near 1, Vzz's sign and axis say little."]}, "run_times": {"this_property": ["r²SCAN single point with electric field gradients (28 atoms, 108 k-points): 10 s on 16 vCPUs (AMD EPYC).", "r²SCAN single point (28 atoms, 108 k-points): 12 s on 16 vCPUs (AMD EPYC).", "Together these used 5.9 vCPU-minutes."]}}